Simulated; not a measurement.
{"formula": "Ca4TiN4", "space_group": "P-1", "property": "point defect", "of": {"defect": "Ti vacancy"}, "method": {"name": "HSE06 supercell at one k-point, with the atoms held where r²SCAN left them after a search in PBEsol, and corrected for its size", "program": "VASP 6.6.1, with our DFT code for the band gap and the permittivities, and pydefect 0.10.1 for the correction", "known_error": "This sort of defect wasn't checked systematically, but donors' levels deeper than 0.1 eV were 0.3 eV from measured ones on average, and anion vacancies' 0.5 eV."}, "notes": ["Charges from +4 to −4 were calculated, in a supercell of 54 atoms whose images lie 9.8 Å apart. There, at one mean-value k-point, away from Γ, VASP relaxed 72 defect structures with PBEsol, and then, with r²SCAN, the best at each charge that the defect held. A relaxation stops, often at its first step in the second functional, once it is predicted to gain under 4 meV more in the first or 8 meV in the second, and that gain is counted. One that runs out of steps may have up to 50 meV left. The size correction (after Kumagai and Oba) uses a static permittivity of 14.0 to 18.1 by axis.", "At a charge of −2 or above, the vacancy's holes can bond the anions around it in many ways. So further starting structures brought those anions together, or moved one towards the empty site. The most promising new structures, if any, were also relaxed in r²SCAN, and count where it finds them clearly lower. A still lower one isn't ruled out.", "The remaining notes are on the crystal's structure and ground state.", "The gap in r²SCAN is typically 20 to 30% too narrow, by our tests."], "caution": "Some of these results are doubtful; see the notes after them.", "structure": {"cell": {"a": 5.972, "b": 6.009, "c": 8.957, "alpha": 71.69, "beta": 79.55, "gamma": 67.97}, "sites": [["Ca", "2i", 0.2287, 0.4204, 0.3231], ["Ca", "2i", 0.2358, 0.9543, 0.1063], ["Ca", "2i", 0.2611, 0.7703, 0.5189], ["Ca", "2i", 0.2706, 0.5191, 0.9274], ["Ti", "2i", 0.284, 0.1523, 0.7435], ["N", "2i", 0.0294, 0.2916, 0.8898], ["N", "2i", 0.1186, 0.1674, 0.5718], ["N", "2i", 0.482, 0.3649, 0.696], ["N", "2i", 0.487, 0.824, 0.8639]], "relaxed_in": "r²SCAN", "starting_structure": "a measured one from the Crystallography Open Database"}, "values": {"host_band_gap_eV": 2.48, "stable_charges": null, "transition_levels": [{"charges": "+4/+3", "above_valence_band_eV": 0.71, "below_conduction_band_eV": 1.78}, {"charges": "+3/+1", "above_valence_band_eV": null, "below_conduction_band_eV": null}, {"charges": "+1/-1", "above_valence_band_eV": null, "below_conduction_band_eV": null}, {"charges": "-1/-2", "above_valence_band_eV": 1.84, "below_conduction_band_eV": 0.64}]}, "ground_state": {"method": "r²SCAN", "program": "our DFT code", "energy_above_hull_meV_per_atom": 0, "magnetic_order": "none"}, "notes_on_the_results": {"notes": ["VASP then ran HSE06 on nine of the defect's structures and on the perfect cell, with the atoms held. Those are the states that were stable in r²SCAN or might become so, and the hybrid hasn't tested any other charge. The valence-band top is the perfect cell's highest level, moved by r²SCAN's step from its k-point to the true top, and the gap of 2.5 eV is HSE06's by our DFT code.", "The study in r²SCAN has these doubts. The closed shell at a charge of 0 came out unstable beside a stable open one, from whose structure it wasn't started. So a lower form or spin of it may have been missed, and its energy and levels aren't settled. That charge may be the lowest in mid-gap, so the energy there isn't settled. With the Fermi level at the conduction-band bottom, Ca on Ti's site and a distant vacancy of Ca together cost 2.4 eV less, so there this vacancy may turn into such a pair. The hybrid ran only on its structures, so a level beside a charge of 0 isn't settled here either.", "At a charge of +2 it was run only without spin, between two states that have spin. So a lower state there may have been missed, and the level that skips it isn't settled.", "As the Fermi level rises through the gap, the defect's charge seems to go from +4 to +3, then +1, then −1, then −2. (+4/+3) lies 0.71 eV above the valence-band top and 1.78 eV below the conduction-band bottom. (+3/+1) isn't settled, and came out 1.07 eV above the valence-band top and 1.41 eV below the conduction-band bottom. It takes more than one electron at once, but there the charge +2 lies 0.01 eV higher, so near that a negative U isn't shown. (+1/−1) isn't settled, and came out 1.79 eV above the valence-band top and 0.69 eV below the conduction-band bottom. It takes more than one electron at once (negative U), and there the charge 0 lies 0.60 eV higher. (−1/−2) lies 1.84 eV above the valence-band top and 0.64 eV below the conduction-band bottom.", "Counting from the valence-band top, the study from r²SCAN's energies, in the same gap, has (+4/+3) at 0.70 eV; (+3/+2) at 0.81 eV; (+2/+1) at 1.04 eV; (+1/−1) at 1.66 eV; (−1/−2) at 1.79 eV; (−2/−4) at 2.46 eV. Not all of that study's levels are settled.", "At a charge of −2, one Ca atom nearby moves 2.9 Å, into the empty site, and then has 4 N at 2.22 to 2.38 Å, and two N have formed a bond of 1.49 Å. At a charge of −1, with one unpaired electron and 84% of the atoms' spin on two N, one Ca atom nearby moves 2.6 Å, into the empty site, and then has 4 N at 2.22 to 2.65 Å, and two N have formed a bond of 1.37 Å. At a charge of +1, with one unpaired electron and 48% of the atoms' spin on three Ca and one N, one N atom nearby moves 2.5 Å, into the empty site, and then has 2 N at 1.35 Å. At a charge of +3, with one unpaired electron and 59% of the atoms' spin on five Ca and one N, one N atom nearby moves 2.8 Å, into the empty site, and then has 1 N at 1.36 Å, while one other N atom moves 2.1 Å, and 4 atoms have between them formed 3 N–N bonds of 1.35 to 1.39 Å. At a charge of +4, one N atom nearby moves 2.6 Å, into the empty site, and then has 1 N at 1.36 Å, while one other N atom moves 2.1 Å towards the site, and 4 atoms have between them formed 3 N–N bonds of 1.36 to 1.39 Å.", "At a charge of +1, HSE06 leaves a force of 1.2 eV/Å, net of any in the perfect cell, on an atom, so that state might gain up to some tenths of an eV by relaxing.", "At a charge of −2 and −1 it has in effect become Ca on Ti's site beside a vacancy of Ca. No barrier to that change was calculated, so a plain vacancy may persist, with other levels. Only the nearest neighbours are listed, so longer bonds may be left out.", "HSE06 often makes so wide a gap too narrow, by a few tenths of an eV or, in the widest, by over 2 eV, so levels may lie further from one edge or both than is given, and one just inside the true gap may be missed."]}, "run_times": {"this_property": ["Our DFT code, r²SCAN single point (18 atoms, 32 k-points): 10 s on 4 vCPUs (AMD EPYC).", "Our DFT code, HSE06 single point (18 atoms, 32 k-points): 2.0 min on 16 vCPUs (AMD EPYC).", "Our DFT code, r²SCAN single point with band energies (18 atoms, 75 k-points, bands at 4 k-points): 7 s on 16 vCPUs (AMD EPYC).", "Our DFT code, r²SCAN DFPT Γ-point phonons, permittivity and Born charges with their ground state (18 atoms, 60 k-points, further k-points of its own for the field's response): 84 s on 16 vCPUs (AMD EPYC).", "pydefect, finite-size charge corrections, 81 runs: 2 to 3 s each on 4 vCPUs, summing to 2.9 min.", "Its runs, timed or not, include those on the perfect crystal, and the semilocal search for the defect's structures."]}}